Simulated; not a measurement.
{"formula": "BaLaCu2O5", "space_group": "P4/mmm", "property": "magnetic ordering temperature, exchange couplings and magnons", "method": {"name": "r²SCAN linear response, with a classical Monte Carlo", "program": "The DFT code and UppASD 6.0.2"}, "notes": ["These values belong to the calculated collinear order, which may well not be the real one, and another order would have others.", "The spins are turned slightly, with all the electrons free to relax, and the energy is mapped on E = −Σ J e·e over pairs of unit vectors, so a positive J favours parallel spins.", "The Curie–Weiss temperature is much rougher than an ordering temperature, and can have the wrong sign where couplings compete.", "A coupling's neighbours are the number of such pairs that an atom of its first site has, on average.", "An element's sites are numbered as they come in the structure.", "The remaining notes are on the crystal's structure and ground state.", "Without a U, r²SCAN can turn an insulating oxide or halide with moments into a metal.", "r²SCAN can give a metal moments that are too large, or that the real one lacks, and can choose the wrong order."], "caution": "Some of these results are doubtful; see the notes after them.", "structure": {"cell": {"a": 3.928, "c": 7.685}, "sites": [["Ba", "1a", 0, 0, 0], ["La", "1b", 0, 0, 0.5], ["Cu", "2h", 0.5, 0.5, 0.2573], ["O", "1c", 0.5, 0.5, 0], ["O", "4i", 0, 0.5, 0.2966]], "relaxed_in": "r²SCAN", "starting_structure": "a calculated one from the Alexandria database"}, "values": {"neel_temperature_K": 166, "mean_field_temperature_K": 398, "curie_weiss_temperature_K": -177, "model_keeps_the_order": true, "magnon_bandwidth_meV": 380, "fastest_magnon_speed_km_per_s": 35, "mean_spins_with_what_they_induce_μB": {"Cu": 1.09}, "chief_couplings": [{"pair": "Cu–Cu", "distance_Å": 3.73, "neighbours": 1, "spins": "opposed", "J_meV": -0.19}, {"pair": "Cu–Cu", "distance_Å": 3.93, "neighbours": 4, "spins": "opposed", "J_meV": -17.6}, {"pair": "Cu–Cu", "distance_Å": 3.95, "neighbours": 1, "spins": "parallel", "J_meV": 47.1}, {"pair": "Cu–Cu", "distance_Å": 5.55, "neighbours": 4, "spins": "parallel", "J_meV": 3.6}, {"pair": "Cu–Cu", "distance_Å": 5.57, "neighbours": 4, "spins": "opposed", "J_meV": 1.5}, {"pair": "Cu–Cu", "distance_Å": 7.86, "neighbours": 4, "spins": "parallel", "J_meV": -9.8}, {"pair": "Cu–Cu", "distance_Å": 8.79, "neighbours": 8, "spins": "opposed", "J_meV": -1.5}, {"pair": "Cu–Cu", "distance_Å": 8.79, "neighbours": 4, "spins": "parallel", "J_meV": 1.4}, {"pair": "Cu–Cu", "distance_Å": 11.11, "neighbours": 4, "spins": "parallel", "J_meV": 3.5}]}, "ground_state": {"method": "r²SCAN", "program": "dft", "energy_above_hull_meV_per_atom": 20, "magnetic_order": "antiferromagnetic"}, "notes_on_the_results": {"notes": ["In this calculation it is an insulator, with a gap of 0.17 eV. That is judged on a k-mesh, between whose points so narrow a gap may close. The moment on O1 (0.27 μB) counts as induced, and not as a spin. Induced moments are by Hirshfeld's partitioning.", "All of one atom's couplings add up to: Cu +103 meV. In such a sum each counts as positive where it favours this order. The model fades them out between 7 and 14 Å, and each sum is of the faded ones, though the chief couplings are given whole. In the model, parallel spins lie 74 meV per spin above this order, with the structure held.", "In the model this order is stable against every small turn, so no spiral, canting or other order lies lower.", "Couplings that oppose this order cancel 34% of those that favour it. The Monte Carlo's figure is sensitive to errors in that share.", "The magnons are from linear spin-wave theory without anisotropy. The highest magnons lie above this calculation's gap of about 0.17 eV, though the theory assumes that they lie far below the electrons' own excitations. So their bandwidth may be far too high.", "The response is on a k-mesh of 147 points, with a smearing of 0.05 eV. The DFT code warned that this smearing is too wide for a gap on that mesh, so the couplings may be far from those at 0 K.", "Moments this small change their size as they turn, which the model leaves out, so the temperatures may be wrong by a factor of two or more."]}, "run_times": {"this_property": ["r²SCAN single point (18 atoms, 75 k-points, spin-polarised, light settings): 8 s on 4 vCPUs (AMD EPYC).", "r²SCAN single point with exchange couplings (18 atoms, 147 k-points, spin-polarised): 4.2 min on 16 vCPUs (Intel Xeon).", "UppASD, classical Heisenberg Monte Carlo temperature scan with the model's ground state and spin waves (4 spins and 364 couplings per cell, supercells of some thousands of spins): 1.7 min on 2 vCPUs (AMD EPYC).", "Together these used 71 vCPU-minutes."]}}